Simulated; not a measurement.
{"material": "amorphous SiO₂/largely crystalline HfO₂ with an oxide layer of 50% Po and 50% Zr", "family": "dipole layers between amorphous silica and largely crystalline hafnia", "design": {"dopant": "Zr", "codopant": "Po", "share": 50}, "added_cations_1e14_per_cm2": {"Po": 3.63, "Zr": 3.63}, "method": "Learned potentials made this structure. NEP89 quenched the two films, and PET-MAD relaxed them, and then, with every mass set to 25 u, melted the middle of the stack at 5000 K, held it at 3200 K for 4.5 ps, cooled it to 1400 K in 9 ps and then to 100 K, and relaxed it. r²SCAN at 500 eV (PAW, Γ point, dipole correction) then relaxed it for up to 12 steps, towards 0.12 eV/Å. Atoms tagged 0 stayed where the potentials put them, and those tagged 2 moved as one body. The undoped stacks' and crystalline oxides' values were calculated beforehand in the DFT code, with the same PAW files. A threshold shift is the vacuum step of a blank, which is the same stack with a layer of HfO₂, less this stack's.", "check_against_measurements": "This method missed its check: for six elements, differences between mean shifts were 0.32 V off, where 0.25 was allowed and predicting no change gives 0.44. That supports a large change's direction, and not its size. The other quantities are unchecked. No measured shift was compared for Po. No measured shift was compared for Zr.", "limits": "There is no silicon channel, gate metal or fixed charge, and the layer was put at the interface by hand. The potentials have no explicit long-range electrostatics. PET-MAD's energies favour large dipoles more than r²SCAN's do, so it probably exaggerates differences between layers. The slab's free faces can set its gap. The melt's height is fixed by an assumed volume for each oxide, which the added thickness mostly repeats.", "note": "This is one small glass. Its step scatters from glass to glass by 0.6 to 1.2 V, depending on the layer, so only the mean of many is a prediction. A state's shares are as the DFT code divides it among the atoms, and another division would give other shares.", "zero_of_the_shifts": "The blank only adds HfO₂ to HfO₂, which should shift nothing, yet its vacuum step lies 0.26 ± 0.05 V from that of the stack with no layer, for an unknown cause. So the zero of these shifts is unsure by about that much, and those from the blank were mostly more negative than the measured ones.", "threshold_shift_of_all_cells_V": {"mean": -0.656, "standard_error": 0.065, "cells": 125, "mean_from_the_stack_with_no_layer": -0.385}, "r2SCAN": {"vacuum_step_hafnia_less_silica_eV": -0.624, "slab_gap_eV": 3.686, "highest_filled_state_shares": {"O": 0.95, "Si": 0.0, "Hf": 0.04, "Zr": 0.01, "Po": 0.0}, "lowest_empty_state_shares": {"O": 0.48, "Si": 0.02, "Hf": 0.03, "Zr": 0.1, "Po": 0.38}, "threshold_shift_V": -0.351, "largest_force_left_eV_per_angstrom": 0.603, "dopants": {"Po": {"effective_coordination_number": 3.32, "oxygen_bond_angstrom": 2.04, "share_of_its_oxygens_on_Si": 0.36, "share_of_its_oxygens_on_Hf": 0.29}, "Zr": {"effective_coordination_number": 5.66, "oxygen_bond_angstrom": 2.093, "share_of_its_oxygens_on_Si": 0.04, "share_of_its_oxygens_on_Hf": 0.74}}, "Si_O_Si_bridges": 45, "oxygens_on_one_Si": 6, "O_O_bonds": 0}, "structure_from_the_learned_potentials": {"cell_angstrom": [10.5, 10.5, 30.0], "elements": "O O O O O O Si O Si Si Si O O O O O Si Si Si O O O O O O Si Si Si O O O Si O O O O Si O O O O Si O O O O Si Si O O Si Si O O Si O O O O O Si Si Si Si O O O Si O O O Si O O Hf O O Hf O Hf O O O Hf O Hf O O O O Hf O Hf Hf Hf Hf O O O O O O Hf O O O Hf O Hf O O O O Hf O O Hf Hf O O O Hf O O Hf O Hf O O O Hf Hf O O O Hf Hf O O O O Hf O O O O O O Zr O Zr O O Po O O Po O O Po Po O O Zr O O O Zr", "tags": "101110011011010001010010011000100001011110010000100011110011111001010101211122122221221112212111211211222111121122221212211221122111221221112221111111111111111111111111", "positions_angstrom": [[7.917, 2.612, 10.086], [5.072, 6.774, 6.72], [5.934, 4.111, 9.492], [7.489, 4.657, 11.599], [0.88, 8.164, 12.086], [7.881, 7.636, 6.383], [1.552, 8.604, 6.725], [5.646, 8.86, 10.779], [4.618, 5.024, 9.751], [4.148, 9.952, 6.558], [8.019, 0.13, 11.955], [5.218, 6.394, 10.366], [2.979, 3.093, 6.627], [3.257, 2.077, 12.521], [3.766, 5.393, 8.45], [9.77, 1.144, 8.815], [4.413, 2.364, 6.859], [4.203, 9.454, 11.176], [8.202, 1.289, 9.218], [4.065, 4.391, 13.373], [1.189, 4.68, 8.209], [5.832, 3.13, 6.551], [1.393, 0.239, 12.538], [2.469, 7.542, 7.59], [9.342, 5.638, 5.662], [1.982, 7.304, 11.255], [2.861, 0.605, 13.112], [9.357, 4.074, 6.108], [6.7, 7.83, 8.574], [0.802, 9.751, 7.589], [1.309, 6.525, 10.019], [0.252, 5.694, 9.07], [4.373, 0.968, 6.01], [9.897, 6.681, 8.07], [2.63, 5.498, 6.127], [7.766, 7.113, 10.81], [3.447, 0.871, 9.012], [8.111, 1.619, 12.725], [0.603, 9.882, 10.176], [3.679, 4.172, 10.782], [9.338, 6.073, 12.694], [7.42, 2.819, 6.831], [1.883, 1.278, 8.829], [2.571, 6.016, 14.956], [0.444, 3.66, 6.02], [4.423, 2.023, 8.447], [1.805, 4.212, 6.752], [0.62, 0.262, 8.828], [6.787, 10.045, 12.813], [3.784, 10.035, 8.15], [9.432, 7.019, 6.529], [6.34, 7.835, 6.997], [3.937, 9.917, 12.721], [9.637, 5.194, 10.156], [6.346, 7.545, 10.138], [2.586, 6.262, 12.349], [8.34, 2.939, 5.422], [7.462, 1.465, 7.764], [3.113, 8.336, 10.741], [3.886, 0.397, 10.476], [4.137, 3.361, 12.123], [8.601, 5.784, 11.291], [3.538, 5.915, 13.649], [3.541, 6.37, 7.175], [8.438, 3.956, 7.506], [7.811, 0.141, 10.31], [2.795, 9.296, 5.853], [6.778, 3.508, 10.749], [5.598, 9.187, 6.433], [9.417, 9.87, 12.225], [0.24, 7.899, 5.986], [0.439, 9.688, 11.77], [7.744, 3.148, 22.559], [7.372, 2.744, 15.487], [2.38, 6.743, 20.426], [7.271, 6.507, 15.266], [7.744, 10.149, 22.56], [3.906, 1.394, 23.057], [1.015, 10.219, 18.819], [1.24, 6.644, 24.152], [7.788, 1.396, 24.517], [10.272, 6.646, 22.758], [10.271, 3.145, 22.76], [7.434, 3.124, 20.399], [2.535, 4.894, 24.528], [1.241, 3.144, 24.152], [6.498, 10.438, 18.461], [10.13, 3.68, 14.955], [7.037, 8.336, 17.09], [7.788, 4.896, 24.515], [6.495, 3.143, 24.146], [6.392, 4.844, 20.676], [9.158, 4.895, 23.044], [10.211, 1.435, 19.281], [2.212, 3.165, 20.432], [7.468, 10.174, 20.495], [0.094, 1.394, 24.572], [8.88, 6.768, 18.926], [4.038, 0.972, 17.156], [5.348, 1.393, 24.578], [4.025, 9.941, 19.156], [10.248, 6.685, 15.364], [1.241, 10.143, 24.152], [0.094, 4.895, 24.574], [2.494, 6.647, 22.57], [8.804, 3.094, 18.876], [8.122, 10.127, 17.189], [8.918, 4.909, 20.818], [10.153, 4.896, 19.182], [10.27, 10.144, 22.761], [3.675, 1.348, 20.888], [6.394, 8.453, 20.298], [5.019, 10.144, 22.765], [6.494, 6.643, 24.146], [2.535, 1.397, 24.529], [5.347, 8.393, 24.577], [5.312, 8.382, 18.502], [9.158, 1.394, 23.045], [3.568, 8.357, 21.081], [2.493, 3.148, 22.569], [7.745, 6.648, 22.559], [7.425, 6.608, 20.411], [2.891, 0.677, 14.697], [2.536, 8.396, 24.526], [3.907, 8.394, 23.055], [1.156, 4.991, 20.574], [10.205, 8.436, 19.204], [5.348, 4.894, 24.577], [7.787, 8.395, 24.514], [3.702, 5.179, 17.46], [4.842, 1.386, 19.082], [4.859, 4.745, 19.05], [0.093, 8.393, 24.574], [5.019, 3.144, 22.765], [3.544, 7.3, 18.841], [6.495, 10.143, 24.147], [9.158, 8.394, 23.044], [9.27, 4.966, 17.225], [6.343, 1.358, 20.625], [8.904, 8.382, 20.905], [5.019, 6.643, 22.763], [3.906, 4.894, 23.056], [2.493, 10.15, 22.57], [1.114, 8.348, 20.606], [3.576, 3.014, 19.018], [7.374, 10.5, 15.392], [1.16, 1.42, 20.689], [4.624, 7.705, 16.547], [2.679, 6.776, 17.004], [3.682, 4.998, 20.761], [2.456, 10.066, 20.454], [9.527, 1.242, 17.137], [0.994, 6.631, 18.511], [0.303, 5.359, 14.006], [0.785, 3.17, 18.829], [6.077, 6.445, 18.792], [2.224, 0.308, 16.636], [8.971, 10.158, 19.131], [9.576, 8.658, 17.146], [6.578, 1.349, 14.113], [5.956, 8.012, 15.037], [4.787, 6.918, 13.705], [2.282, 8.824, 16.567], [8.683, 6.846, 16.702], [5.673, 2.841, 11.792], [6.074, 3.117, 18.773], [8.908, 1.444, 20.904], [8.968, 3.09, 16.502]]}, "structure_after_r2SCAN": {"cell_angstrom": [10.5, 10.5, 30.0], "elements": "O O O O O O Si O Si Si Si O O O O O Si Si Si O O O O O O Si Si Si O O O Si O O O O Si O O O O Si O O O O Si Si O O Si Si O O Si O O O O O Si Si Si Si O O O Si O O O Si O O Hf O O Hf O Hf O O O Hf O Hf O O O O Hf O Hf Hf Hf Hf O O O O O O Hf O O O Hf O Hf O O O O Hf O O Hf Hf O O O Hf O O Hf O Hf O O O Hf Hf O O O Hf Hf O O O O Hf O O O O O O Zr O Zr O O Po O O Po O O Po Po O O Zr O O O Zr", "tags": "101110011011010001010010011000100001011110010000100011110011111001010101211122122221221112212111211211222111121122221212211221122111221221112221111111111111111111111111", "positions_angstrom": [[7.945, 2.629, 10.06], [5.072, 6.774, 6.72], [5.973, 4.136, 9.464], [7.506, 4.659, 11.596], [0.943, 8.172, 12.072], [7.881, 7.636, 6.383], [1.552, 8.604, 6.725], [5.657, 8.861, 10.797], [4.646, 5.03, 9.73], [4.148, 9.952, 6.558], [8.017, 0.14, 11.956], [5.223, 6.402, 10.354], [2.979, 3.093, 6.627], [3.254, 2.095, 12.415], [3.766, 5.393, 8.45], [9.77, 1.144, 8.815], [4.413, 2.364, 6.859], [4.216, 9.482, 11.165], [8.202, 1.289, 9.218], [4.146, 4.407, 13.289], [1.189, 4.68, 8.209], [5.832, 3.13, 6.551], [1.365, 0.27, 12.514], [2.469, 7.542, 7.59], [9.342, 5.638, 5.662], [2.043, 7.352, 11.189], [2.84, 0.652, 13.062], [9.357, 4.074, 6.108], [6.7, 7.83, 8.574], [0.802, 9.751, 7.589], [1.308, 6.533, 10.013], [0.252, 5.694, 9.07], [4.373, 0.968, 6.01], [9.897, 6.681, 8.07], [2.63, 5.498, 6.127], [7.769, 7.114, 10.813], [3.447, 0.871, 9.012], [8.178, 1.64, 12.676], [0.591, 9.875, 10.17], [3.701, 4.159, 10.727], [9.412, 6.074, 12.636], [7.42, 2.819, 6.831], [1.883, 1.278, 8.829], [2.765, 6.132, 14.812], [0.444, 3.66, 6.02], [4.423, 2.023, 8.447], [1.805, 4.212, 6.752], [0.62, 0.262, 8.828], [6.765, 10.112, 12.806], [3.784, 10.035, 8.15], [9.432, 7.019, 6.529], [6.34, 7.835, 6.997], [3.882, 9.921, 12.706], [9.63, 5.181, 10.127], [6.352, 7.551, 10.141], [2.774, 6.35, 12.233], [8.34, 2.939, 5.422], [7.462, 1.465, 7.764], [3.118, 8.413, 10.626], [3.938, 0.427, 10.463], [4.172, 3.355, 12.061], [8.618, 5.784, 11.276], [3.737, 5.978, 13.524], [3.541, 6.37, 7.175], [8.438, 3.956, 7.506], [7.809, 0.146, 10.304], [2.795, 9.296, 5.853], [6.807, 3.518, 10.726], [5.598, 9.187, 6.433], [9.4, 9.825, 12.215], [0.24, 7.899, 5.986], [0.431, 9.684, 11.766], [8.139, 3.277, 22.333], [7.652, 2.883, 15.34], [2.781, 6.868, 20.219], [7.551, 6.489, 15.153], [8.138, 10.278, 22.334], [4.3, 1.523, 22.83], [1.316, 10.3, 18.684], [1.634, 6.772, 23.925], [8.182, 1.525, 24.29], [10.666, 6.774, 22.531], [10.666, 3.274, 22.533], [7.835, 3.253, 20.185], [2.929, 5.023, 24.301], [1.635, 3.272, 23.926], [6.853, 10.491, 18.304], [10.432, 3.802, 14.75], [7.386, 8.445, 16.867], [8.182, 5.024, 24.288], [6.889, 3.272, 23.92], [6.769, 4.959, 20.442], [9.552, 5.023, 22.818], [10.591, 1.543, 19.075], [2.623, 3.284, 20.192], [7.841, 10.278, 20.292], [0.488, 1.522, 24.346], [9.246, 6.871, 18.732], [4.857, 1.086, 16.7], [5.742, 1.522, 24.351], [4.209, 10.134, 18.722], [10.48, 6.844, 15.134], [1.635, 10.272, 23.926], [0.488, 5.024, 24.347], [2.888, 6.776, 22.344], [9.195, 3.209, 18.651], [8.495, 10.208, 17.005], [9.302, 5.021, 20.597], [10.549, 5.013, 18.973], [10.665, 10.272, 22.535], [4.086, 1.445, 20.64], [6.754, 8.56, 20.085], [5.413, 10.272, 22.538], [6.889, 6.771, 23.919], [2.929, 1.526, 24.302], [5.742, 8.521, 24.351], [5.679, 8.498, 18.287], [9.552, 1.523, 22.818], [3.985, 8.526, 20.823], [2.887, 3.277, 22.343], [8.14, 6.776, 22.333], [7.792, 6.719, 20.202], [2.862, 0.893, 14.63], [2.93, 8.525, 24.3], [4.301, 8.522, 22.828], [1.555, 5.114, 20.346], [10.585, 8.558, 19.02], [5.742, 5.022, 24.351], [8.181, 8.524, 24.288], [4.051, 5.313, 17.244], [5.292, 1.508, 18.831], [5.25, 4.852, 18.795], [0.488, 8.521, 24.348], [5.413, 3.272, 22.538], [3.912, 7.444, 18.628], [6.889, 10.271, 23.92], [9.553, 8.522, 22.818], [9.656, 5.078, 17.018], [6.735, 1.491, 20.385], [9.274, 8.512, 20.685], [5.413, 6.772, 22.536], [4.3, 5.022, 22.83], [2.887, 10.278, 22.344], [1.496, 8.431, 20.417], [3.967, 3.079, 18.734], [7.666, 10.624, 15.25], [1.554, 1.559, 20.475], [4.988, 7.814, 16.345], [3.018, 6.918, 16.811], [4.074, 5.096, 20.503], [2.8, 10.199, 20.245], [9.864, 1.352, 16.918], [1.36, 6.759, 18.29], [0.493, 5.47, 13.837], [1.176, 3.282, 18.616], [6.451, 6.565, 18.558], [2.916, 0.432, 16.642], [9.318, 10.277, 18.924], [9.923, 8.748, 16.958], [6.735, 1.477, 14.145], [6.271, 8.012, 14.824], [5.05, 6.899, 13.567], [2.7, 8.979, 16.348], [8.993, 6.942, 16.538], [5.705, 2.828, 11.746], [6.491, 3.248, 18.524], [9.292, 1.57, 20.682], [9.291, 3.196, 16.327]]}, "run_times": ["melt and quench of 2 cells with the learned potential PET-MAD, 64 runs (168 atoms): 2,238 to 5,325 s each on 4 vCPUs (AMD EPYC, Intel Xeon).", "r²SCAN relaxation, 127 runs (168 atoms): 553 to 5,381 s each on 16 vCPUs (AMD EPYC, Intel Xeon).", "HSE06 single point, 4 runs (168 atoms): 785 to 1,457 s each on 16 vCPUs (AMD EPYC, Intel Xeon)."]}